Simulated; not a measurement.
{"formula": "NiIr5Ga4", "space_group": "P4/mmm", "property": "optical response and colour of a metal", "method": {"name": "r²SCAN", "program": "dft", "known_error": "In our tests on 21 metals, its reflectance near 633 nm missed the measured one by 4 percentage points in the median, but by 19 to 28 in copper, TiN and AuAl₂, and in an earlier test by 38 in VN."}, "notes": ["The spectrum is that of independent particles, without local fields or spin–orbit coupling. The free electrons' damping isn't calculated, but taken as 0.1 eV. The transitions between bands are smeared by 0.1 eV, and their lifetimes, which would smooth peaks and dips, are left out.", "A reflectance is a flat surface's at normal incidence, and the colour is that of its mirror reflection in daylight. They and ε are means over polarisations. The film is free-standing and has that mean ε, and the sunlight is AM1.5G. The sphere is far smaller than the wavelength, and a value for a range is a mean over photon energy.", "These are the figures of the magnetic order that is given, and can change much with that order. The plasma energy and colour can be far off if the moments are false.", "The lowest plasmon is taken as the first energy at which ε₁ rises through zero with an ε₂ under 2, or under 5 if that zero is sharp. The strongest peak of energy loss can lie far higher. Over 8 eV ε₁ often grazes zero, so the plasmon can be many eV wide, and another zero could have counted. Its energy hasn't been tested against measurement.", "The remaining notes are on the crystal's structure and ground state.", "r²SCAN can give a metal moments that are too large, or that the real one lacks, and can choose the wrong order."], "caution": "The crystal's structure or ground state is in some doubt; see the notes after the results.", "values": {"unscreened_plasma_energy_of_free_electrons_eV": 4.14, "least_unscreened_plasma_energy_over_polarisations_eV": 3.18, "polarisation_of_plasmon_and_onset": "across c", "lowest_plasmon_eV": 20.27, "interband_onset_eV": null, "reflectance_percent": {"450 nm": 51, "550 nm": 53, "633 nm": 54, "650 nm": 55}, "permittivity_at_633_nm": {"ε1": 2.7, "ε2": 22}, "interband_ε2": {"0.5 eV": 35, "0.75 eV": 26, "1 eV": 26, "1.25 eV": 32, "1.5 eV": 26, "2 eV": 21, "3 eV": 16, "5 eV": 7.7}, "colour_CIELAB": {"L*": 78, "a*": 0, "b*": 2, "C*": 2}, "sunlight_absorbed_by_an_opaque_piece_percent": 44, "daylight_through_a_10_nm_film_percent": 21, "width_of_hyperbolic_range_eV": 0.0, "absorption_of_a_small_sphere_in_water_um2_per_um3": {"400 to 700 nm": 13, "700 to 1350 nm": 4.6}, "mean_interband_ε2_from_800_to_2500_nm": 28}, "structure": {"cell": {"a": 3.018, "c": 14.917}, "sites": [["Ni", "1a", 0, 0, 0], ["Ir", "1d", 0.5, 0.5, 0.5], ["Ir", "2h", 0.5, 0.5, 0.0968], ["Ir", "2h", 0.5, 0.5, 0.2986], ["Ga", "2g", 0, 0, 0.1925], ["Ga", "2g", 0, 0, 0.3978]], "relaxed_in": "r²SCAN", "starting_structure": "a calculated one from the Alexandria database"}, "ground_state": {"method": "r²SCAN", "program": "dft", "energy_above_hull_meV_per_atom": 30, "magnetic_order": "ferromagnetic", "kind_of_order_is_decided_in_this_method": false}, "notes_on_the_results": {"notes": ["The free electrons' plasma energy is 4.14 eV (4.5 across c and 3.2 along c). The plasmon is given for light polarised across c, where the crystal conducts best. That polarisation's ε₁ first rises through zero at 0.97 eV, but with an ε₂ of 29 that is too damped to count as a plasmon. The lowest zero that is sharp, or has little loss, is the plasmon at 20.27 eV.", "Up to 8 eV, the mean ε₂ of the transitions between bands has a local peak of 35 at 1.3 eV. For light polarised across c, the ε₂ of the transitions between bands is already over 1 at 0.3 eV, the lowest energy that is looked at, so no onset is given. A clear window, in which it stays under 1 just above the plasmon, is looked for only where the plasmon lies under 5 eV.", "At 633 nm, by axis, ε is 5.3 + 23i across c and −2.5 + 20i along c. Depending on the polarisation, it reflects 53% across c and 56% along c, a contrast of 3 points.", "The absorption of a small sphere of it in water has no strong, clear peak between 0.5 and 5 eV, but rises to 59 μm² per μm³ by 5 eV. The sphere's plasmon needs ε₁ near −3.5 and a small ε₂.", "From 1.40 eV to 2.10 eV, ε₁ is negative for one polarisation and positive for another, and that is the widest of several such stretches. But to count as hyperbolic it has to be larger in size than ε₂ in both, and no such range is 0.05 eV wide. Within that stretch it comes nearest at 1.84 eV, where ε is 6.2 + 24i across c and −5.4 + 24i along c.", "The remaining notes are on the crystal's structure and ground state.", "The magnetic order is undecided, since the lowest states are too close to rank with confidence."]}, "run_times": {"this_property": ["r²SCAN single point with independent-particle optics (10 atoms, 676 k-points, 338-point k-mesh for the optics, 152 bands, k·p interpolation between the k-points, spin-polarised): 81 s on 16 vCPUs (AMD EPYC)."]}}